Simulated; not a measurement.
{"formula": "Ni6O7", "space_group": "P-1", "property": "phonon spectrum", "method": {"name": "harmonic phonons by finite displacements in r²SCAN+U", "program": "The DFT code for the forces and phonopy 4.13 for the interpolation, with our own scripts for the force constants and sums", "known_error": "In our tests of r²SCAN on magnetic insulators, mostly with a U, the highest optical frequency at Γ, without any longitudinal shift, was typically 1% from the measured one and at worst 35% (17 crystals), and the entropy, which lacks the spins' part, up to 22% too low (4)."}, "notes": ["The force constants are from frozen waves at 8 distinct wavevectors, on a superlattice that is at least 10 Å across.", "The LO–TO splitting is from Born charges and ε∞ found by perturbation theory with PBEsol+U, on the crystal as relaxed in PBEsol+U, with a U of 6.2 eV on Ni, so the longitudinal modes and the highest frequency are less sure than the rest.", "The optical frequencies at Γ are without the shift of the longitudinal modes.", "The sums over the modes are given whether or not the crystal survives to each temperature, and leave out anharmonicity, thermal expansion and the spins' part.", "An instability between the calculated wavevectors could be missed, as could a weak one to a uniform strain.", "The Debye temperature is that of a Debye spectrum with the same mean frequency, and can lie far from the usual one, which rests on the sound waves.", "The dispersion's lines are in the reciprocal axes of the conventional cell, and run from Γ up to the wave that doubles the primitive cell. A point with * is interpolated, which is least sure for the lowest branches, and can make a real mode imaginary. At ζ = 0 the longitudinal modes have their shift for that direction.", "Wavevectors q are in the reciprocal axes of the conventional cell.", "The remaining notes are on the crystal's structure and ground state.", "In our tests on oxides of divalent Mn or Ni, the gap in r²SCAN with a U was mostly too narrow, by up to 1.8 eV.", "r²SCAN+U can choose the wrong magnetic order, or give one to a crystal that really has none."], "caution": "The crystal's structure or ground state is in some doubt; see the notes after the results.", "structure": {"cell": {"a": 5.039, "b": 5.809, "c": 8.915, "alpha": 89.83, "beta": 83.59, "gamma": 73.02}, "sites": [["Ni", "1a", 0, 0, 0], ["Ni", "1c", 0, 0.5, 0], ["Ni", "2i", 0.1459, 0.2124, 0.7163], ["Ni", "2i", 0.2741, 0.9315, 0.4316], ["Ni", "2i", 0.2881, 0.4283, 0.4279], ["Ni", "2i", 0.4237, 0.1469, 0.1472], ["Ni", "2i", 0.4385, 0.6368, 0.1434], ["O", "2i", 0.0062, 0.2302, 0.5112], ["O", "2i", 0.1693, 0.4804, 0.2106], ["O", "2i", 0.1674, 0.9333, 0.1993], ["O", "2i", 0.2924, 0.1839, 0.9273], ["O", "2i", 0.3, 0.6673, 0.9326], ["O", "2i", 0.4573, 0.3624, 0.6301], ["O", "2i", 0.4665, 0.9065, 0.638]], "relaxed_in": "r²SCAN+U (U = 2.4 eV on Ni)", "starting_structure": "a calculated one from the Materials Project"}, "values": {"has_imaginary_modes": false, "highest_frequency_cm-1": 602, "optical_frequencies_at_gamma_cm-1": [117, 125, 140, 159, 163, 180, 180, 191, 194, 195, 196, 202, 208, 209, 211, 217, 222, 224, 231, 233, 235, 244, 249, 257, 261, 276, 278, 290, 292, 301, 309, 320, 321, 330, 338, 350, 356, 366, 376, 379, 390, 390, 394, 399, 403, 408, 409, 413, 420, 423, 437, 447, 449, 456, 471, 473, 476, 484, 492, 497, 500, 512, 520, 523, 528, 534, 537, 542, 546, 552, 553, 564, 567, 574, 577], "highest_longitudinal_frequency_at_gamma_cm-1": 589, "frequencies_at_zone_boundary_cm-1": {"q = (0, 0, 1/2)": [66, 71, 71, 75, 116, 126, 148, 172, 175, 181, 184, 190, 191, 198, 201, 205, 211, 216, 219, 220, 223, 226, 237, 238, 241, 256, 258, 269, 270, 285, 289, 296, 297, 307, 314, 327, 331, 337, 348, 368, 371, 378, 390, 391, 397, 400, 402, 404, 408, 412, 418, 426, 432, 448, 448, 452, 454, 471, 473, 481, 491, 492, 498, 509, 510, 519, 522, 530, 538, 544, 545, 549, 556, 558, 561, 571, 575, 582], "q = (0, 1/2, 0)": [104, 111, 113, 121, 151, 155, 161, 161, 174, 181, 182, 184, 195, 197, 202, 205, 210, 211, 216, 223, 231, 238, 242, 244, 252, 252, 257, 262, 266, 272, 276, 283, 287, 296, 300, 316, 337, 339, 361, 365, 368, 371, 373, 383, 389, 394, 407, 408, 414, 416, 425, 426, 431, 433, 437, 457, 465, 465, 466, 479, 481, 492, 502, 509, 519, 522, 522, 525, 531, 532, 542, 552, 553, 556, 558, 568, 587, 596], "q = (0, 1/2, 1/2)": [112, 114, 115, 124, 134, 146, 153, 155, 183, 184, 191, 194, 194, 198, 204, 205, 210, 217, 218, 228, 230, 231, 236, 243, 247, 251, 253, 258, 260, 266, 279, 287, 292, 297, 301, 318, 329, 345, 363, 363, 369, 370, 377, 382, 394, 398, 406, 409, 416, 417, 419, 422, 430, 437, 442, 455, 460, 468, 469, 474, 479, 495, 500, 508, 520, 521, 524, 528, 530, 532, 542, 550, 551, 555, 563, 574, 579, 598], "q = (1/2, 0, 0)": [116, 126, 133, 142, 148, 151, 152, 159, 175, 176, 180, 185, 190, 195, 200, 202, 204, 208, 211, 214, 221, 222, 228, 236, 238, 241, 247, 254, 256, 279, 280, 291, 297, 309, 312, 314, 318, 342, 347, 350, 353, 375, 380, 381, 390, 392, 397, 398, 403, 410, 413, 418, 431, 431, 445, 463, 464, 466, 479, 480, 480, 489, 493, 503, 512, 520, 522, 528, 536, 538, 545, 551, 557, 561, 573, 576, 592, 602], "q = (1/2, 1/2, 0)": [119, 130, 130, 135, 150, 155, 159, 170, 173, 176, 191, 193, 196, 199, 202, 205, 207, 209, 215, 224, 227, 229, 230, 243, 244, 248, 252, 253, 261, 272, 275, 277, 286, 298, 301, 308, 323, 334, 357, 367, 375, 378, 382, 384, 393, 397, 404, 405, 412, 415, 422, 423, 428, 444, 455, 467, 469, 471, 475, 482, 489, 502, 506, 508, 513, 514, 523, 526, 535, 536, 540, 542, 552, 556, 557, 563, 571, 580], "q = (1/2, 1/2, 1/2)": [124, 129, 136, 140, 148, 157, 160, 166, 175, 178, 180, 189, 197, 199, 199, 203, 211, 211, 214, 224, 227, 228, 231, 234, 241, 246, 254, 261, 263, 264, 278, 282, 290, 293, 309, 310, 332, 332, 354, 359, 367, 376, 380, 393, 396, 397, 403, 404, 412, 415, 420, 429, 430, 451, 452, 457, 470, 472, 474, 478, 498, 500, 505, 509, 510, 512, 524, 530, 531, 536, 541, 544, 552, 554, 558, 564, 571, 581], "q = (1/2, 0, 1/2)": [125, 127, 134, 137, 148, 150, 159, 161, 163, 174, 182, 184, 186, 194, 203, 204, 208, 210, 211, 214, 215, 219, 230, 230, 232, 241, 250, 257, 268, 276, 285, 291, 294, 296, 312, 314, 329, 342, 344, 356, 366, 377, 378, 382, 388, 391, 395, 396, 400, 404, 409, 416, 419, 431, 457, 460, 466, 474, 476, 480, 484, 486, 490, 504, 508, 519, 523, 528, 538, 538, 545, 550, 551, 571, 572, 579, 590, 600]}, "dispersion_cm-1": {"(ζ, 0, 0)": {"ζ = 0": [0, 0, 0, 117, 125, 140, 159, 164, 180, 180, 191, 194, 195, 196, 202, 209, 209, 211, 217, 222, 224, 231, 233, 236, 244, 249, 257, 261, 276, 278, 291, 292, 309, 309, 321, 324, 330, 340, 350, 359, 366, 376, 379, 390, 391, 394, 399, 403, 408, 409, 415, 420, 423, 437, 447, 449, 456, 471, 473, 476, 492, 492, 500, 506, 513, 520, 524, 528, 537, 542, 545, 552, 553, 559, 565, 567, 577, 584], "ζ = 1/4*": [63, 71, 120, 126, 129, 151, 153, 165, 174, 176, 182, 190, 193, 196, 199, 202, 210, 212, 216, 219, 226, 227, 229, 238, 238, 244, 249, 264, 269, 276, 289, 296, 302, 310, 312, 318, 324, 340, 350, 354, 357, 372, 380, 383, 388, 394, 399, 402, 407, 409, 412, 414, 426, 432, 454, 459, 462, 473, 476, 483, 487, 492, 495, 500, 506, 521, 523, 530, 537, 540, 542, 546, 554, 563, 566, 572, 585, 594], "ζ = 1/2": [116, 126, 133, 142, 148, 151, 152, 159, 175, 176, 180, 185, 190, 195, 200, 202, 204, 208, 211, 214, 221, 222, 228, 236, 238, 241, 247, 254, 256, 279, 280, 291, 297, 309, 312, 314, 318, 342, 347, 350, 353, 375, 380, 381, 390, 392, 397, 398, 403, 410, 413, 418, 431, 431, 445, 463, 464, 466, 479, 480, 480, 489, 493, 503, 512, 520, 522, 528, 536, 538, 545, 551, 557, 561, 573, 576, 592, 602]}, "(0, ζ, 0)": {"ζ = 0": [0, 0, 0, 117, 125, 140, 159, 163, 180, 180, 191, 194, 195, 196, 202, 209, 209, 212, 217, 222, 224, 231, 234, 236, 244, 249, 257, 261, 276, 278, 290, 292, 307, 309, 321, 321, 330, 350, 353, 358, 366, 376, 379, 390, 391, 394, 399, 404, 408, 409, 413, 420, 423, 437, 449, 450, 457, 471, 474, 476, 489, 492, 500, 501, 512, 520, 526, 528, 535, 537, 542, 552, 553, 563, 567, 574, 577, 577], "ζ = 1/4*": [55, 59, 106, 133, 139, 147, 156, 160, 169, 179, 184, 188, 192, 200, 203, 206, 211, 216, 221, 224, 228, 231, 234, 244, 245, 247, 251, 264, 266, 276, 285, 289, 298, 305, 312, 319, 334, 346, 354, 361, 372, 373, 379, 384, 392, 395, 401, 402, 409, 412, 418, 424, 424, 431, 446, 451, 463, 471, 471, 483, 487, 491, 500, 509, 512, 515, 526, 528, 532, 538, 545, 548, 554, 558, 563, 572, 579, 587], "ζ = 1/2": [104, 111, 113, 121, 151, 155, 161, 161, 174, 181, 182, 184, 195, 197, 202, 205, 210, 211, 216, 223, 231, 238, 242, 244, 252, 252, 257, 262, 266, 272, 276, 283, 287, 296, 300, 316, 337, 339, 361, 365, 368, 371, 373, 383, 389, 394, 407, 408, 414, 416, 425, 426, 431, 433, 437, 457, 465, 465, 466, 479, 481, 492, 502, 509, 519, 522, 522, 525, 531, 532, 542, 552, 553, 556, 558, 568, 587, 596]}, "(0, 0, ζ)": {"ζ = 0": [0, 0, 0, 118, 125, 140, 159, 164, 180, 180, 191, 194, 195, 196, 202, 209, 210, 211, 217, 222, 224, 231, 233, 236, 244, 249, 257, 261, 276, 278, 290, 292, 301, 309, 320, 321, 330, 338, 350, 366, 372, 379, 390, 391, 393, 398, 399, 407, 408, 412, 419, 423, 437, 447, 448, 449, 456, 471, 476, 476, 488, 492, 500, 505, 512, 520, 523, 528, 537, 542, 546, 551, 553, 555, 564, 567, 577, 579], "ζ = 1/4*": [35, 37, 62, 100, 106, 146, 167, 169, 171, 178, 184, 191, 193, 198, 201, 206, 210, 211, 217, 222, 224, 231, 236, 240, 243, 251, 257, 263, 276, 280, 292, 294, 298, 307, 317, 324, 331, 338, 349, 367, 372, 378, 390, 391, 395, 398, 401, 405, 408, 413, 418, 424, 435, 446, 449, 451, 455, 471, 475, 478, 487, 495, 498, 507, 511, 519, 523, 529, 537, 543, 545, 549, 555, 557, 562, 569, 576, 581], "ζ = 1/2": [66, 71, 71, 75, 116, 126, 148, 172, 175, 181, 184, 190, 191, 198, 201, 205, 211, 216, 219, 220, 223, 226, 237, 238, 241, 256, 258, 269, 270, 285, 289, 296, 297, 307, 314, 327, 331, 337, 348, 368, 371, 378, 390, 391, 397, 400, 402, 404, 408, 412, 418, 426, 432, 448, 448, 452, 454, 471, 473, 481, 491, 492, 498, 509, 510, 519, 522, 530, 538, 544, 545, 549, 556, 558, 561, 571, 575, 582]}}, "density_of_states": {"bin_width_cm-1": 40, "percent_of_modes": [0, 1, 2, 6, 10, 12, 8, 7, 5, 9, 9, 7, 8, 10, 5, 0]}, "mean_frequency_cm-1": 348, "mean_frequency_by_element_cm-1": {"Ni": 250, "O": 432}, "debye_temperature_of_the_mean_frequency_K": 667, "widest_gap_cm-1": 0, "zero_point_energy_meV_per_atom": 64.7, "vibrational_free_energy_meV_per_atom": {"50 K": 65, "100 K": 64, "200 K": 57, "298 K": 42, "600 K": -38, "1000 K": -202}, "vibrational_entropy_J_per_K_mol_atoms": {"50 K": 0.5, "100 K": 3.1, "200 K": 10.6, "298 K": 17.6, "600 K": 32.8, "1000 K": 45.0}, "isochoric_heat_capacity_J_per_K_mol_atoms": {"50 K": 1.5, "100 K": 6.6, "200 K": 15.2, "298 K": 19.5, "600 K": 23.4, "1000 K": 24.3}, "isochoric_specific_heat_at_298_K_J_per_g_K": 0.546, "mean_on_site_force_constant_N_per_m": {"Ni": 258, "O": 187}, "rms_displacement_along_one_axis_at_298_K_Å": {"Ni": 0.061, "O": 0.07}, "rms_displacement_along_one_axis_at_0_K_Å": {"Ni": 0.037, "O": 0.052}, "rms_displacement_by_axis_at_298_K_Å": {"Ni": {"a": 0.06, "b": 0.059, "c": 0.063}, "O": {"a": 0.069, "b": 0.068, "c": 0.072}}}, "ground_state": {"method": "r²SCAN+U", "program": "dft", "energy_above_hull_meV_per_atom": 56, "magnetic_order": "antiferromagnetic"}, "notes_on_the_results": {"notes": ["The zone's boundary is listed only where a wave doubles the cell. The softest mode there has 77% of its kinetic energy on Ni and 23% on O, and moves the atoms mostly along b.", "The spectrum has no gap wider than 6 cm⁻¹.", "The forces are those of its calculated antiferromagnetic order at 0 K.", "The remaining notes are on the crystal's structure and ground state.", "Against the structure on which the magnetic orders were first compared, the lowest one's relaxation strains the crystal by up to 2.0% and shifts atoms by up to 0.10 Å."]}, "run_times": {"this_property": ["r²SCAN+U single point, 358 runs (spin-polarised): from 80 s (52 atoms, 128 k-points) to 21 min (104 atoms, 64 k-points) on 16 vCPUs, summing to 33 h.", "r²SCAN+U single point, 11 runs (104 atoms, 64 k-points, spin-polarised): 2.3 to 7.5 min each on 32 vCPUs, summing to 58 min.", "PBEsol+U single point, 4 runs (52 atoms, spin-polarised): from 19 s (24 k-points) to 87 s (128 k-points) on 16 vCPUs, summing to 3.4 min.", "PBEsol+U search for the lowest filling of the orbitals (52 atoms, 9 k-points, spin-polarised, light settings): 29 s on 16 vCPUs (AMD EPYC).", "PBEsol+U relaxation (52 atoms, 40 k-points, spin-polarised, 6 steps): 50 s on 16 vCPUs (AMD EPYC).", "PBEsol+U single point with band energies, 3 runs (52 atoms, 98 k-points, spin-polarised): from 92 s (bands at 15 k-points) to 4.6 min (bands at 163 k-points) on 16 vCPUs (Intel Xeon), summing to 8.2 min.", "PBEsol+U DFPT permittivity and Born charges with their ground state (52 atoms, 98 k-points, further k-points of its own for the field's response, spin-polarised): 43 min on 16 vCPUs (Intel Xeon).", "phonopy, phonon spectrum and thermal properties from given force constants (26 atoms): 23 s on 4 vCPUs (AMD EPYC).", "phonopy, phonon density of states from given force constants (26 atoms): 9 s on 4 vCPUs (AMD EPYC).", "phonopy, phonon dispersion from given force constants (26 atoms): 2 s on 4 vCPUs (AMD EPYC).", "Together these used 582 vCPU-hours."]}}